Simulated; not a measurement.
{"formula": "NiGeSe3", "space_group": "C2/m", "property": "relaxed structure and formation energy", "method": {"name": "r²SCAN+rVV10", "program": "dft", "known_error": "On crystals of molecules or chains in our tests, it missed measured formation enthalpies by 0.07 eV per atom and volumes by 3% on average. Its competing phases and elements may have used any of our builds. Put on one zero, their energies agreed within 0.13 meV per atom in nine of ten, but about one magnetic run in fifty ended in another state."}, "notes": ["The hull is built from a list of measured and predicted phases of these elements, in the same method. Most of those were relaxed by a learned potential and then loosely by DFT, which in a few left the potential's cell as it was.", "In our tests the cohesive energies of 22 transition metals missed by 0.4 eV per atom on average, and a compound carries its elements' errors in proportion.", "A label such as Se1 counts that element's sites, in the structure's order.", "The formation energy is relative to ferromagnetic fcc Ni, diamond Ge and trigonal Se.", "Our list of phases has no other structure of this formula, so none was compared."], "caution": "Some of these results are doubtful; see the notes after them.", "structure": {"cell": {"a": 14.774, "b": 3.513, "c": 9.271, "beta": 104.78}, "sites": [["Ni", "4i", 0.1194, 0, 0.4676], ["Ge", "4i", 0.4133, 0, 0.2017], ["Se", "4i", 0.1303, 0, 0.9699], ["Se", "4i", 0.3159, 0, 0.3728], ["Se", "4i", 0.4204, 0, 0.7003]], "relaxed_in": "r²SCAN+rVV10", "before_relaxation": {"source": "a calculated one from the Alexandria database", "space_group": "C2/m", "cell": {"a": 15.122, "b": 3.557, "c": 10.307, "beta": 102.4}, "sites": [["Ni", "4i", 0.1164, 0, 0.4508], ["Ge", "4i", 0.4173, 0, 0.2359], ["Se", "4i", 0.1328, 0, 0.916], ["Se", "4i", 0.3271, 0, 0.4066], ["Se", "4i", 0.418, 0, 0.7001]]}}, "values": {"formation_energy_eV_per_atom": -0.287, "energy_above_hull_meV_per_atom": 49, "cohesive_energy_eV_per_atom": 3.7, "band_gap_eV": 0.78, "gap_is_direct": false, "least_direct_gap_eV": 0.97, "density_g_per_cm3": 5.26, "volume_Å3_per_atom": 23.26, "magnetic_order": "none", "dimensions_of_bonding": 1, "is_polar": false, "nearest_neighbours_Å": {"Ni–Se": 2.32, "Ge–Se": 2.35}, "neighbours": {"Ni": "5 Se (2 at 2.32, 2 at 2.34 and 1 at 3.24 Å) [NiSe₄ square, angles 81 to 98°]", "Ge": "4 Se (2 at 2.35, 1 at 2.39 and 1 at 2.40 Å) [GeSe₄ tetrahedron, angles 97 to 119°]", "Se1": "2 Ge at 2.35 Å (97° apart)", "Se2": "3 Ni (2 at 2.34 and 1 at 3.24 Å) and 1 Ge at 2.40 Å", "Se3": "2 Ni at 2.32 Å and 1 Ge at 2.39 Å"}, "shortest_distances_of_other_pairs_Å": {"Ni–Ni": 3.51, "Ge–Ge": 3.51, "Ni–Ge": 3.67}, "lowest_mixture_of_other_formulas": [{"formula": "GeSe2", "space_group": "I-42d", "share_of_atoms": 0.514, "formation_energy_eV_per_atom": -0.301, "structure_is_from": "the Materials Project"}, {"formula": "Ni3Se4", "space_group": "Fd-3m", "share_of_atoms": 0.4, "formation_energy_eV_per_atom": -0.378, "structure_is_from": "the Materials Project"}, {"formula": "NiGeSe", "space_group": "P2_1/c", "share_of_atoms": 0.086, "formation_energy_eV_per_atom": -0.347, "structure_is_from": "OQMD"}], "energy_above_that_mixture_meV_per_atom": 49}, "notes_on_the_results": {"notes": ["DFT reaches this structure both by itself and after a learned potential has taken the relaxation's first steps. No distortion of lower symmetry was looked for, except any that an order of spins or orbitals brings, so the crystal may be unstable against one.", "The crystal's relaxation moved far from the starting structure.", "Through its 5 Se, Ni shares edges with 4 Ni, and corners with 5 Ge. Through its 4 Se, Ge shares corners with 5 Ni and 2 Ge (Ge–Se–Ge 97°).", "The strongest bonds, judged by their lengths, form chains, and the shortest contact between those is Ni–Se at 3.24 Å.", "No lower state came from starting with parallel spins.", "The band gap is indirect, from a point near k = (0.16, 0.02, 0.4) to a point near k = (0, 0.23, 0.5). The least direct gap lies at a point near k = (0.14, 0, 0.46). Here k is in the reciprocal axes of the conventional cell.", "At its size, the gap in r²SCAN+rVV10 is typically 20 to 40% too narrow, by our tests, and can be under half the real one."]}, "run_times": {"relaxation_and_ground_state": ["The learned potential PET-OMat, first guess at the structure, which DFT may not use (10 atoms): 12 s on 4 vCPUs (AMD EPYC).", "r²SCAN+rVV10 single point, 4 runs (10 atoms): from 9 s (60 k-points, light settings) to 30 s (40 k-points, spin-polarised) on 4 vCPUs (AMD EPYC), summing to 80 s.", "r²SCAN+rVV10 single point (10 atoms, 192 k-points): 8 s on 16 vCPUs (AMD EPYC).", "r²SCAN+rVV10 relaxation, 4 runs (10 atoms): from 9 s (96 k-points, 2 steps) to 14 s (40 k-points, 12 steps) on 16 vCPUs (AMD EPYC), summing to 46 s.", "r²SCAN+rVV10 relaxation, 3 runs (10 atoms): from 9 s (36 k-points, 2 steps) to 21 s (36 k-points, 6 steps) on 4 vCPUs (AMD EPYC), summing to 47 s.", "r²SCAN+rVV10 single point with band energies, 2 runs (10 atoms, 120 k-points): 8 s (bands at 20 k-points) and 15 s (bands at 139 k-points) on 16 vCPUs (AMD EPYC).", "r²SCAN+rVV10 single point with band energies (10 atoms, 120 k-points, bands at 15 k-points): 24 s on 4 vCPUs (AMD EPYC).", "Together these used 31 vCPU-minutes."]}}